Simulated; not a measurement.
{"formula": "V6C5", "space_group": "C2/m", "property": "Bader charges", "method": {"name": "r²SCAN, with Bader's analysis of the density", "program": "our DFT code", "known_error": "In our tests on over 100 crystals, our DFT code's and VASP's mean charges of an element differed by 0.01 e in the median, and by about 0.3 e at most, in perchlorates, where our DFT code's match a calculation with all the electrons."}, "notes": ["Sites are numbered by element in the order of the structure's list, and are given only where an element's atoms differ by 0.05 e or more.", "A Bader charge is not an oxidation state: in a salt it's usually smaller, and in an alloy it also counts how the atoms share the space.", "Our own script averages the atoms' charges, and gives any maximum of the density on a bond between two like atoms of a non-metal or metalloid to those atoms.", "Electrons between the atoms, as in an electride, count as an atom's unless the density has a maximum there."], "structure": {"cell": {"a": 5.09, "b": 8.78, "c": 5.067, "beta": 109.67}, "sites": [["V", "4i", 0.2311, 0, 0.7695], ["V", "8j", 0.2345, 0.1805, 0.2446], ["C", "2a", 0, 0, 0], ["C", "4g", 0, 0.336, 0], ["C", "4h", 0, 0.1662, 0.5]], "relaxed_in": "r²SCAN", "starting_structure": "a calculated one from the Alexandria database"}, "values": {"mean_charges_e": {"V": 1.43, "C": -1.72}, "charges_of_unlike_sites_e": {"C1": -1.68, "C2": -1.7, "C3": -1.76}, "mean_basin_volumes_Å3": {"V": 8.7, "C": 10.8}}, "ground_state": {"method": "r²SCAN", "program": "our DFT code", "energy_above_hull_meV_per_atom": 0, "magnetic_order": "none"}, "run_times": {"this_property": ["Our DFT code, r²SCAN single point with Bader charges (11 atoms, 864 k-points): 13 s on 16 vCPUs (AMD EPYC)."]}}